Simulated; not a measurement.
{"formula": "Ti2TaPt3", "space_group": "Imma", "property": "a calculation that gave no result", "of": {"calculation": "magnetocrystalline anisotropy", "settings": {"functional": "r2SCAN", "self-consistent": false}}, "method": {"name": "magnetocrystalline anisotropy, for the crystal as relaxed in r²SCAN", "program": "dft"}, "notes": ["The remaining notes are on the crystal's structure and ground state.", "r²SCAN can give a metal moments that are too large, or that the real one lacks, and can choose the wrong order."], "caution": "The crystal's structure or ground state is in some doubt; see the notes after the results.", "structure": {"cell": {"a": 3.974, "b": 7.929, "c": 11.888}, "sites": [["Ti", "4e", 0, 0.25, 0.1659], ["Ti", "4e", 0, 0.25, 0.5025], ["Ta", "4e", 0, 0.25, 0.8313], ["Pt", "4a", 0, 0, 0], ["Pt", "8h", 0, 0.0047, 0.3339]], "relaxed_in": "r²SCAN", "starting_structure": "a calculated one from the Alexandria database"}, "ground_state": {"method": "r²SCAN", "program": "dft", "energy_above_hull_meV_per_atom": 22, "magnetic_order": "ferromagnetic", "kind_of_order_is_decided_in_this_method": false}, "notes_on_the_results": {"notes": ["The anisotropy is not settled, since the spins' response to spin–orbit coupling could not be solved.", "The remaining notes are on the crystal's structure and ground state.", "The magnetic order is undecided, since the lowest states are too close to rank with confidence."]}, "run_times": {"this_calculation": ["r²SCAN single point with force-theorem magnetic anisotropy, stopped by an error (12 atoms, 375 k-points, spin-polarised): 1.7 min on 16 vCPUs (Intel Xeon)."]}}